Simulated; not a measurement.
{"formula": "Zr3NiRh2Zn3", "space_group": "P-62m", "property": "optical response and colour of a metal", "method": {"name": "r²SCAN", "program": "dft", "known_error": "In our tests on 21 metals, its reflectance near 633 nm missed the measured one by 4 percentage points in the median, but by 19 to 28 in copper, TiN and AuAl₂, and in an earlier test by 38 in VN."}, "notes": ["The spectrum is that of independent particles, without local fields or spin–orbit coupling. The free electrons' damping isn't calculated, but taken as 0.1 eV. The transitions between bands are smeared by 0.1 eV, and their lifetimes, which would smooth peaks and dips, are left out.", "A reflectance is a flat surface's at normal incidence, and the colour is that of its mirror reflection in daylight. They and ε are means over polarisations. The film is free-standing and has that mean ε, and the sunlight is AM1.5G. The sphere is far smaller than the wavelength, and a value for a range is a mean over photon energy. The dip is the lowest clear local minimum from 390 to 750 nm, and its place is only rough.", "The lowest plasmon is taken as the first energy at which ε₁ rises through zero with an ε₂ under 2, or under 5 if that zero is sharp. The strongest peak of energy loss can lie far higher. Over 8 eV ε₁ often grazes zero, so the plasmon can be many eV wide, and another zero could have counted. Its energy hasn't been tested against measurement."], "structure": {"cell": {"a": 7.021, "c": 3.441}, "sites": [["Zr", "3f", 0.4027, 0, 0], ["Ni", "1a", 0, 0, 0], ["Rh", "2d", "1/3", "2/3", 0.5], ["Zn", "3g", 0.7514, 0, 0.5]], "relaxed_in": "r²SCAN", "starting_structure": "a calculated one from the Open Quantum Materials Database"}, "values": {"unscreened_plasma_energy_of_free_electrons_eV": 3.48, "least_unscreened_plasma_energy_over_polarisations_eV": 2.79, "polarisation_of_plasmon_and_onset": "along c", "lowest_plasmon_eV": 14.72, "interband_onset_eV": null, "reflectance_percent": {"450 nm": 57, "550 nm": 60, "633 nm": 55, "650 nm": 54}, "permittivity_at_633_nm": {"ε1": 3.8, "ε2": 24}, "dip_in_reflectance": {"wavelength_nm": 690, "reflectance_percent": 53}, "interband_ε2": {"0.5 eV": 119, "0.75 eV": 64, "1 eV": 39, "1.25 eV": 23, "1.5 eV": 23, "2 eV": 25, "3 eV": 14, "5 eV": 7.7}, "colour_CIELAB": {"L*": 81, "a*": -3, "b*": 2, "C*": 4}, "sunlight_absorbed_by_an_opaque_piece_percent": 39, "daylight_through_a_10_nm_film_percent": 18, "width_of_hyperbolic_range_eV": 0.0, "absorption_of_a_small_sphere_in_water_um2_per_um3": {"400 to 700 nm": 13, "700 to 1350 nm": 5.4}, "mean_interband_ε2_from_800_to_2500_nm": 47}, "ground_state": {"method": "r²SCAN", "program": "dft", "energy_above_hull_meV_per_atom": 30, "magnetic_order": "none"}, "notes_on_the_results": {"notes": ["The free electrons' plasma energy is 3.48 eV (2.8 across c and 4.6 along c). The plasmon is given for light polarised along c, where the crystal conducts best. That polarisation's ε₁ first rises through zero at 1.45 eV, but with an ε₂ of 22 that is too damped to count as a plasmon. The lowest zero that is sharp, or has little loss, is the plasmon at 14.72 eV.", "For light polarised along c, the ε₂ of the transitions between bands is already over 1 at 0.3 eV, the lowest energy that is looked at, so no onset is given. A clear window, in which it stays under 1 just above the plasmon, is looked for only where the plasmon lies under 5 eV.", "At 633 nm, by axis, ε is 7.0 + 24i across c and −2.8 + 24i along c. Depending on the polarisation, it reflects 53% across c and 59% along c, a contrast of 5 points by the unrounded values.", "The absorption of a small sphere of it in water has no strong, clear peak between 0.5 and 5 eV, but rises to 69 μm² per μm³ by 5 eV. The sphere's plasmon needs ε₁ near −3.5 and a small ε₂.", "From 1.46 eV to 2.17 eV, ε₁ is negative for one polarisation and positive for another. But to count as hyperbolic it has to be larger in size than ε₂ in both, and no such range is 0.05 eV wide. Within that stretch it comes nearest at 1.88 eV, where ε is 7.5 + 22i across c and −3.1 + 25i along c."]}, "run_times": {"this_property": ["r²SCAN single point with independent-particle optics (9 atoms, 468 k-points, 139 bands, k·p interpolation between the k-points): 86 s on 4 vCPUs (AMD EPYC)."]}}